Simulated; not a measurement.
{"formula": "RuBrF4", "space_group": "P1", "property": "band gap", "method": {"name": "HSE06, without phonons or spin–orbit coupling", "program": "dft", "known_error": "In our one test on a magnet of a 4d or 5d metal HSE06's gap was about 2 eV wider than the measured one, and in 44 magnetic insulators of 3d metals it missed by 0.7 eV on average."}, "notes": ["The least direct gap is taken within one spin.", "Coordinates of k are in the reciprocal axes of the conventional cell.", "The remaining notes are on the crystal's structure and ground state.", "r²SCAN+rVV10 can choose the wrong magnetic order, or give one to a crystal that really has none."], "caution": "The crystal's structure or ground state is in some doubt; see the notes after the results.", "structure": {"cell": {"a": 4.939, "b": 5.274, "c": 9.385, "alpha": 115.11, "beta": 93.16, "gamma": 89.97}, "sites": [["Ru", "1a", 0, 0, 0], ["Ru", "1a", 0.5002, 0.4994, 0.9987], ["Br", "1a", 0.1947, 0.7558, 0.4571], ["Br", "1a", 0.6493, 0.7415, 0.5401], ["F", "1a", 0.1207, 0.7952, 0.8028], ["F", "1a", 0.1712, 0.7247, 0.0684], ["F", "1a", 0.3441, 0.2248, 0.068], ["F", "1a", 0.3386, 0.2976, 0.8017], ["F", "1a", 0.6645, 0.7047, 0.1949], ["F", "1a", 0.6565, 0.7744, 0.93], ["F", "1a", 0.83, 0.2748, 0.9307], ["F", "1a", 0.8785, 0.2009, 0.1969]], "relaxed_in": "r²SCAN+rVV10", "starting_structure": "a calculated one from the Alexandria database"}, "values": {"band_gap_eV": 0.43, "gap_type": "indirect, but nearly direct", "valence_top_at": "zone-boundary point k = (0.5, 0, 0)", "conduction_bottom_at": "zone-boundary point k = (0.5, −0.5, 0)", "least_direct_gap_eV": 0.44, "least_direct_gap_at": "zone-boundary point k = (0.5, −0.5, 0)"}, "ground_state": {"method": "r²SCAN+rVV10", "program": "dft", "energy_above_hull_meV_per_atom": 40, "band_gap_eV": 0.06, "magnetic_order": "ferrimagnetic", "kind_of_order_is_decided_in_this_method": false}, "notes_on_the_results": {"notes": ["Both edges belong to the spin of the negative moments.", "The remaining notes are on the crystal's structure and ground state.", "The magnetic order is undecided, since the lowest states are too close to rank with confidence. Its opposed Ru moments are equal, as in an antiferromagnet, and it counts as ferrimagnetic only because no symmetry relates their sites.", "The ground state leaves out spin–orbit coupling, which is strong on Ru, and can change or remove the moments, and with them the order and any gap."]}, "run_times": {"this_property": ["HSE06 single point with band energies, 5 runs (12 atoms, 36 k-points, spin-polarised): from 47 s (bands at 7 k-points) to 1.8 min (bands at 15 k-points) on 16 vCPUs (Intel Xeon), summing to 6.3 min.", "PBEsol+U single point, 6 runs (12 atoms, 12 k-points, spin-polarised): 13 to 27 s each on 4 vCPUs (Intel Xeon), summing to 2.2 min.", "PBEsol+U search for the lowest filling of the orbitals (12 atoms, 12 k-points, spin-polarised, light settings): 29 s on 4 vCPUs (Intel Xeon).", "Together these used 1.9 vCPU-hours."]}}